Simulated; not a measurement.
{"formula": "RbCO2N5", "space_group": "Cc", "property": "orbital make-up of the electronic states", "method": {"name": "r²SCAN, with Löwdin's projections of the states", "program": "our DFT code", "known_error": "In our tests on 61 crystals, our DFT code and VASP agreed within 0.05 eV on a centre and 1 point on a share nine times in ten, but another choice of orbitals often changes a share by 10 to 60% of itself, and typically moves a centre by 0.1 eV, or by 0.3 for an early metal's d and 0.7 for a metal's p."}, "notes": ["Our DFT code projects the states on free atoms' orbitals, made orthogonal by Löwdin's method, and our own script averages over energy, so counts and shares are approximate.", "A shell's centre is the mean energy of the middle 80% of its filled states, over all its element's atoms, and its marks are the means around their 10% and 90% points. Its count includes its share of the bonds, so a formally empty shell has one too.", "What a shell has below the lowest energy that is counted, as in the 2s bands of N, O and F, is left out, so its count can be short.", "Energies are from the valence-band top, and states are counted down to −12 eV, or −17 for Rb 4p. A shell may have gaps between its marks, so its centre is a mean and needn't be a level. Weight in a distant band can pull a mark far out, and the centre too.", "The shares of the highest filled and the lowest empty state are means over any states that are degenerate with them. Those within 0.3 eV can differ, since a flatter band nearby can outweigh that state.", "The rest of the states lies in shells that aren't named, such as most elements' outer s, or in no orbital, as between the atoms. Most metals' empty p shells aren't projected on, so their neighbours' counts and shares take in part of that weight.", "These states are calculated without spin–orbit coupling, which would split Rb 4p.", "The remaining notes are on the crystal's structure and ground state.", "The gap in r²SCAN is typically 20 to 30% too narrow, by our tests."], "structure": {"cell": {"a": 12.038, "b": 5.159, "c": 8.805, "beta": 93.95}, "sites": [["Rb", "4a", 0, 0.0562, 0], ["C", "4a", 0.2489, 0.263, 0.7807], ["O", "4a", 0.2253, 0.0967, 0.4252], ["O", "4a", 0.3926, 0.0491, 0.9061], ["N", "4a", 0.1396, 0.4981, 0.1514], ["N", "4a", 0.1413, 0.2935, 0.7396], ["N", "4a", 0.2429, 0.4096, 0.1416], ["N", "4a", 0.2911, 0.0585, 0.8769], ["N", "4a", 0.314, 0.4417, 0.7235]], "relaxed_in": "r²SCAN", "starting_structure": "a measured one from the Crystallography Open Database"}, "values": {"filled_shells": {"Rb 4p": {"electrons_per_atom": 6.0, "centre_eV": -7.9, "lower_mark_eV": -8.2, "upper_mark_eV": -7.3}, "C 2p": {"electrons_per_atom": 2.1, "centre_eV": -4.42, "lower_mark_eV": -9.6, "upper_mark_eV": -0.2}, "O 2p": {"electrons_per_atom": 4.4, "centre_eV": -2.81, "lower_mark_eV": -7.7, "upper_mark_eV": -0.4}, "N 2p": {"electrons_per_atom": 3.0, "centre_eV": -3.26, "lower_mark_eV": -8.5, "upper_mark_eV": -0.1}}, "shares_within_0.3_eV_of_the_valence_band_top_percent": {"N 2p": 60, "O 2p": 21, "C 2p": 7, "the rest": 12}, "shares_within_0.3_eV_of_the_conduction_band_bottom_percent": {"N 2p": 51, "O 2p": 46, "C 2p": 1, "the rest": 3}, "shares_of_the_highest_filled_state_percent": {"N 2p": 72, "O 2p": 8, "C 2p": 6, "the rest": 14}, "shares_of_the_lowest_empty_state_percent": {"N 2p": 49, "O 2p": 47, "C 2p": 1, "the rest": 3}}, "ground_state": {"method": "r²SCAN", "program": "our DFT code", "energy_above_hull_meV_per_atom": 626, "magnetic_order": "none"}, "notes_on_the_results": {"notes": ["The highest energy at which Rb 4p holds most of the states is −7.70 eV, and the next band begins 0.20 eV above that."]}, "run_times": {"this_property": ["Our DFT code, r²SCAN single point with density of states (18 atoms, 108 k-points, 1,008-point k-mesh for the density of states): 65 s on 16 vCPUs (AMD EPYC)."]}}